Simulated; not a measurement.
{"formula": "Ba2ZnHfS5", "space_group": "Cmc2_1", "property": "effective masses", "method": {"name": "r²SCAN+rVV10 without spin–orbit coupling or phonons, as the bare bands' conductivity masses, averaged over each edge's carriers at 300 K", "program": "The DFT code and BoltzTraP2 26.3.1", "known_error": "In our tests against HSE06 with spin–orbit coupling, r²SCAN's mean masses were 8% off for the electrons of 12 semiconductors and 13% off for the holes of nine, which were mostly too light."}, "notes": ["A carrier's mass is the harmonic mean over directions.", "The distance to the next band is the least at one k-point, among the states within 0.1 eV of the edge.", "Coordinates of k are in the reciprocal axes of the conventional cell.", "The remaining notes are on the crystal's structure and ground state.", "The gap in r²SCAN+rVV10 is typically 20 to 30% too narrow, by our tests."], "structure": {"cell": {"a": 3.94, "b": 17.849, "c": 12.592}, "sites": [["Ba", "4a", 0, 0.1128, 0], ["Ba", "4a", 0, 0.1273, 0.3781], ["Zn", "4a", 0, 0.443, 0.2429], ["Hf", "4a", 0, 0.2086, 0.6736], ["S", "4a", 0, 0.0627, 0.6437], ["S", "4a", 0, 0.2881, 0.0408], ["S", "4a", 0, 0.3063, 0.3105], ["S", "4a", 0, 0.3457, 0.6857], ["S", "4a", 0, 0.499, 0.4028]], "relaxed_in": "r²SCAN+rVV10", "starting_structure": "a calculated one from the Alexandria database"}, "values": {"electron_mass_mₑ": 0.53, "electron_masses_by_direction_mₑ": {"along a": 0.24, "along c": 0.87, "along b": 3.1}, "electron_density_of_states_mass_mₑ": 0.79, "effective_density_of_conduction_states_at_300_K_per_cm3": 1.7e+19, "conduction_bottom_at": "zone-boundary point k = (0, 1, 0)", "distance_to_the_next_conduction_band_eV": 0.3, "hole_mass_mₑ": 1.3, "hole_masses_by_direction_mₑ": {"along a": 0.82, "along c": 1.5, "along b": 2.4}, "hole_density_of_states_mass_mₑ": 1.3, "effective_density_of_valence_states_at_300_K_per_cm3": 3.6e+19, "valence_top_at": "Γ", "distance_to_the_next_valence_band_eV": 0.02}, "ground_state": {"method": "r²SCAN+rVV10", "program": "dft", "energy_above_hull_meV_per_atom": 33, "magnetic_order": "none"}, "run_times": {"this_property": ["r²SCAN+rVV10 single point with band energies, 6 runs (18 atoms, 24 k-points): from 17 s (bands at 34 k-points) to 61 s (bands at 320 k-points) on 16 vCPUs (AMD EPYC), summing to 4.2 min.", "BoltzTraP2, band interpolation and Boltzmann transport (18 atoms, 7 bands, 462 irreducible k-points): 15 s on 4 vCPUs (AMD EPYC).", "Together these used 68 vCPU-minutes."]}}